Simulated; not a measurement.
{"formula": "C17H15NO3", "space_group": "P-1", "property": "relaxed structure and formation energy", "method": {"name": "r²SCAN+rVV10", "program": "dft", "known_error": "On molecular and organic crystals with hydrogen in our tests, none with a Hubbard U, it put 14 formation energies 0.1 eV per atom below their measured enthalpies, and made volumes 5% too small, on average. Its competing phases and elements may have used any of our builds. Put on one zero, their energies agreed within 0.13 meV per atom in nine of ten, but about one magnetic run in fifty ended in another state."}, "notes": ["The hull is built from a list of measured and predicted phases of these elements, in the same method. Most of those were relaxed by a learned potential and then loosely by DFT, which in a few left the potential's cell as it was.", "The formation energy leaves out zero-point energy, which matters with so much hydrogen, and in our tests those of compounds rich in N–H bonds lay 0.06 to 0.19 eV per atom below their measured enthalpies.", "The cohesive energy is relative to free atoms, and not to free molecules.", "An organic compound can lie far above the hull and still keep, since its bonds change only over high barriers.", "The groups are judged by their atoms' distances, and leave out bonds to metals.", "A label such as C1 counts that element's sites, in the structure's order.", "The formation energy is relative to graphite, H₂ molecules, O₂ molecules and N₂ molecules.", "Our list of phases has no other structure of this formula, so none was compared.", "In a crystal of molecules, the gap in r²SCAN+rVV10 was typically 35 to 45% narrower than by G₀W₀ in our tests."], "caution": "Some of these results are doubtful; see the notes after them.", "structure": {"cell": {"a": 7.182, "b": 8.894, "c": 11.422, "alpha": 88.33, "beta": 77.23, "gamma": 68.39}, "sites": [["C", "2i", 0.0403, 0.1692, 0.1869], ["C", "2i", 0.0822, 0.6169, 0.2135], ["C", "2i", 0.1668, 0.0419, 0.0874], ["C", "2i", 0.1235, 0.5817, 0.0901], ["C", "2i", 0.2121, 0.511, 0.2789], ["C", "2i", 0.2447, 1.0008, 0.4678], ["C", "2i", 0.3082, 0.1279, 0.4335], ["C", "2i", 0.3398, 0.3758, 0.4364], ["C", "2i", 0.3003, 0.7226, 0.6991], ["C", "2i", 0.2895, 0.4463, 0.0332], ["C", "2i", 0.3375, 0.8585, 0.3944], ["C", "2i", 0.3784, 0.3741, 0.2221], ["C", "2i", 0.4449, 0.0268, 0.74], ["C", "2i", 0.4192, 0.3411, 0.0997], ["C", "2i", 0.4619, 0.1158, 0.3317], ["C", "2i", 0.4831, 0.2786, 0.3181], ["C", "2i", 0.5084, 0.1558, 0.7079], ["H", "2i", 0.0487, 0.279, 0.742], ["H", "2i", 0.0362, 0.29, 0.1632], ["H", "2i", 0.0958, 0.1412, 0.2694], ["H", "2i", 0.0812, 0.5965, 0.4589], ["H", "2i", 0.0229, 0.661, 0.0373], ["H", "2i", 0.1071, 0.0689, 0.0061], ["H", "2i", 0.1702, 0.9223, 0.1144], ["H", "2i", 0.1266, 0.0132, 0.5485], ["H", "2i", 0.3243, 0.0383, 0.067], ["H", "2i", 0.325, 0.0375, 0.8194], ["H", "2i", 0.2912, 0.7565, 0.4182], ["H", "2i", 0.4177, 0.3962, 0.5022], ["H", "2i", 0.3196, 0.4241, 0.9368], ["H", "2i", 0.4359, 0.2692, 0.7618], ["H", "2i", 0.4501, 0.7638, 0.9439], ["O", "2i", 0.1696, 0.827, 0.7885], ["O", "2i", 0.2257, 0.2748, 0.4942], ["O", "2i", 0.2533, 0.6363, 0.6409], ["N", "2i", 0.2067, 0.5218, 0.4]], "relaxed_in": "r²SCAN+rVV10", "before_relaxation": {"source": "a measured one from the Crystallography Open Database", "space_group": "P-1", "cell": {"a": 7.497, "b": 8.74, "c": 11.823, "alpha": 88.21, "beta": 75.98, "gamma": 68.02}, "sites": [["C", "2i", 0.0158, 0.178, 0.2047], ["C", "2i", 0.1125, 0.5954, 0.1705], ["C", "2i", 0.1512, 0.0434, 0.1137], ["C", "2i", 0.1746, 0.5418, 0.0542], ["C", "2i", 0.22, 0.5025, 0.2475], ["C", "2i", 0.255, 0.9977, 0.4646], ["C", "2i", 0.304, 0.1322, 0.4255], ["C", "2i", 0.3112, 0.3945, 0.4143], ["C", "2i", 0.3272, 0.7055, 0.7016], ["C", "2i", 0.3401, 0.4004, 0.0131], ["C", "2i", 0.367, 0.846, 0.4056], ["C", "2i", 0.3879, 0.3607, 0.2055], ["C", "2i", 0.4264, 0.038, 0.7278], ["C", "2i", 0.4494, 0.3083, 0.0888], ["C", "2i", 0.4623, 0.1151, 0.3306], ["C", "2i", 0.4714, 0.2839, 0.3082], ["C", "2i", 0.4748, 0.1735, 0.6891], ["H", "2i", 0.001, 0.3064, 0.8021], ["H", "2i", 0.0199, 0.2859, 0.1793], ["H", "2i", 0.0568, 0.1568, 0.2791], ["H", "2i", 0.0982, 0.627, 0.4034], ["H", "2i", 0.1021, 0.6033, 0.0012], ["H", "2i", 0.1094, 0.066, 0.0405], ["H", "2i", 0.1458, 0.9374, 0.1399], ["H", "2i", 0.1471, 0.0104, 0.5302], ["H", "2i", 0.2874, 0.0385, 0.1009], ["H", "2i", 0.3184, 0.051, 0.7933], ["H", "2i", 0.335, 0.7529, 0.4305], ["H", "2i", 0.3734, 0.431, 0.4686], ["H", "2i", 0.3798, 0.3656, 0.9325], ["H", "2i", 0.3985, 0.2797, 0.7281], ["H", "2i", 0.4359, 0.7887, 0.9394], ["O", "2i", 0.1846, 0.8202, 0.7795], ["O", "2i", 0.2055, 0.2892, 0.4723], ["O", "2i", 0.3008, 0.6053, 0.648], ["N", "2i", 0.1848, 0.5347, 0.364]]}}, "values": {"formation_energy_eV_per_atom": -0.168, "energy_above_hull_meV_per_atom": 195, "cohesive_energy_eV_per_atom": 5.15, "band_gap_eV": 3.3, "gap_is_direct": false, "least_direct_gap_eV": 3.33, "density_g_per_cm3": 1.41, "volume_Å3_per_atom": 9.17, "magnetic_order": "none", "covalent_groups_of_non_metals_per_formula_unit": {"C17H15NO3": 1}, "dimensions_of_bonding": 0, "is_polar": false, "nearest_neighbours_Å": {"H–N": 1.01, "C–H": 1.08, "C–O": 1.21, "C–C": 1.38, "C–N": 1.38}, "neighbours": {"C1": "2 H at 1.09 Å (108° apart), 1 O at 1.46 Å and 1 C at 1.50 Å (O–C–C 108°)", "C2, C4, C6, C10, C11, C13, C14 and C17": "1 H at 1.08 Å and 2 C at 1.38 to 1.40 Å (C–C–C 117 to 122°)", "C3": "3 H at 1.09 Å and 1 C at 1.50 Å", "C5": "1 N at 1.38 Å and 2 C at 1.39 and 1.40 Å", "C7": "1 O at 1.36 Å and 2 C at 1.38 and 1.39 Å", "C8": "1 H at 1.09 Å, 1 N at 1.42 Å, 1 O at 1.48 Å and 1 C at 1.56 Å", "C9": "2 O at 1.21 and 1.33 Å (124° apart) and 1 C at 1.52 Å", "C12 and C15": "3 C at 1.38 to 1.53 Å", "C16": "4 C at 1.51 to 1.56 Å", "H1, H2, H3, H5, H6, H7, H8, H9, H10, H11, H12, H13, H14 and H15": "1 C at 1.08 to 1.09 Å", "H4": "1 N at 1.01 Å, facing 1 O at 2.03 Å (N–H···O 151°)", "O1 and O2": "2 C at 1.33 to 1.48 Å (108 to 115° apart)", "O3": "1 C at 1.21 Å", "N": "1 H at 1.01 Å and 2 C at 1.38 and 1.42 Å (C–N–C 111°)"}, "lowest_mixture_of_other_formulas": [{"formula": "C", "share_of_atoms": 0.431}, {"formula": "CH4", "space_group": "I-43m", "share_of_atoms": 0.208, "formation_energy_eV_per_atom": -0.258, "structure_is_from": "the Materials Project"}, {"formula": "NH3·H2O", "space_group": "Pbca", "share_of_atoms": 0.194, "formation_energy_eV_per_atom": -0.675}, {"formula": "H2O", "space_group": "R-3", "share_of_atoms": 0.167, "formation_energy_eV_per_atom": -1.067, "structure_is_from": "the Materials Project"}], "energy_above_that_mixture_meV_per_atom": 195}, "measured": ["Measured at 150 K: a = 7.497 Å, b = 8.740 Å, c = 11.823 Å, α = 88.21°, β = 75.98° and γ = 68.02° (Journal of Organic Chemistry, 2007; COD 4022847). The relaxed volume is 5.0% smaller. In the measured cell, the relaxed fractional coordinates put the farthest atom 0.72 Å from its measured place."], "notes_on_the_results": {"notes": ["DFT reaches this structure both by itself and after a learned potential has taken the relaxation's first steps. No distortion of lower symmetry was looked for, except any that an order of spins or orbitals brings, so the crystal may be unstable against one.", "The crystal's relaxation moved far from the starting structure.", "Its volume ends 5% smaller than in the measured structure from which it began. The calculation leaves out thermal and zero-point expansion.", "The strongest bonds, judged by their lengths, form separate C₁₇H₁₅O₃N groups, and the shortest contact between those is H–O at 2.03 Å. Between atoms other than H it is O–N at 2.95 Å.", "No moments survive from a start with parallel spins.", "The band gap is indirect, from a point near k = (0.13, 0.29, 0.2) to a point near k = (0.33, 0.13, 0.2). At their nearest, the two edges' k-points lie 0.26 Å⁻¹ apart. The least direct gap lies at a point near k = (0.31, 0.19, 0.15). Here k is in the reciprocal axes of the conventional cell."]}, "run_times": {"relaxation_and_ground_state": ["The learned potential PET-MAD, first guess at the structure, which DFT may not use (72 atoms): 37 s on 4 vCPUs (Intel Xeon).", "r²SCAN+rVV10 single point, 2 runs (72 atoms, 18 k-points, spin-polarised): 9 to 22 s each on 16 vCPUs.", "r²SCAN+rVV10 relaxation, 4 runs (72 atoms): from 19 s (18 k-points, 2 steps) to 50 s (72 k-points, 2 steps) on 16 vCPUs (Intel Xeon), summing to 2.7 min.", "r²SCAN+rVV10 single point with band energies, 3 runs (72 atoms, 18 k-points): from 15 s (bands at 15 k-points) to 33 s (bands at 39 k-points) on 16 vCPUs, summing to 67 s.", "Together these used 72 vCPU-minutes."]}}